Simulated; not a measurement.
{"formula": "C22H16Cd2N6O8", "space_group": "P-1", "property": "spin–orbit splittings at the band edges", "method": {"name": "r²SCAN with spin–orbit coupling", "program": "dft", "known_error": "In our tests on 11 semiconductors with no atom heavier than tellurium, r²SCAN's split-off energies were typically 5% under the measured ones (in Carrier and Wei, arXiv:cond-mat/0403409), while its gaps are usually too narrow, and its spin splittings have had only one test against measurement (Sakano et al., arXiv:1205.3005)."}, "notes": ["The bands, and so the gap, were made self-consistent with spin–orbit coupling, with no atom moved.", "The crystal has an inversion, which with time reversal keeps every level twofold, so no band's spins are split.", "Coordinates of k are in the reciprocal axes of the conventional cell.", "The remaining notes are on the crystal's structure and ground state.", "The gap in r²SCAN+rVV10 is typically 20 to 30% too narrow, by our tests."], "caution": "The crystal's structure or ground state is in some doubt; see the notes after the results.", "structure": {"cell": {"a": 7.32, "b": 8.474, "c": 9.728, "alpha": 83.35, "beta": 68.65, "gamma": 84.14}, "sites": [["Cd", "2i", 0.2365, 0.0896, 0.0299], ["C", "2i", -0.0212, 0.6548, 0.5485], ["C", "2i", 0.1149, 0.6178, 0.3922], ["C", "2i", 0.0698, 0.3511, 0.8343], ["C", "2i", 0.0804, 0.4875, 0.7328], ["C", "2i", 0.1609, 0.9595, 0.7683], ["C", "2i", 0.3134, 0.0067, 0.495], ["C", "2i", 0.3277, 0.4319, 0.8856], ["C", "2i", 0.3282, 0.5693, 0.7938], ["C", "2i", 0.3379, 0.981, 0.6314], ["C", "2i", 0.4268, 0.0507, 0.2246], ["C", "2i", 0.4729, 0.026, 0.3637], ["O", "2i", -0.0048, 0.9869, 0.7552], ["O", "2i", 0.183, 0.9148, 0.8906], ["O", "2i", 0.3588, 0.1854, 0.1916], ["O", "2i", 0.4418, 0.93, 0.1536], ["N", "2i", -0.04, 0.5135, 0.6524], ["N", "2i", 0.1939, 0.3254, 0.9062], ["N", "2i", 0.2079, 0.5975, 0.7177], ["H", "2i", -0.0396, 0.2649, 0.8587], ["H", "2i", 0.1683, 0.3083, 0.4525], ["H", "2i", 0.1243, 0.724, 0.316], ["H", "2i", 0.0316, 0.7495, 0.5877], ["H", "2i", 0.1665, 0.0108, 0.4923], ["H", "2i", 0.2633, 0.5816, 0.3911], ["H", "2i", 0.4299, 0.405, 0.9435], ["H", "2i", 0.4301, 0.6591, 0.781]], "relaxed_in": "r²SCAN+rVV10", "starting_structure": "a measured one from the Crystallography Open Database"}, "values": {"r²SCAN_gap_without_the_coupling_eV": 2.09, "r²SCAN_gap_with_the_coupling_eV": 2.09, "valence_top_at": "near k = (0.48, 0.33, 0)", "conduction_bottom_at": "zone-boundary point k = (0, 0.5, 0.5)", "valence_spin_splitting_meV": 0, "valence_spin_splitting_coefficient_α_eV_Å": 0, "conduction_spin_splitting_meV": 0, "conduction_spin_splitting_coefficient_α_eV_Å": 0}, "ground_state": {"method": "r²SCAN+rVV10", "program": "dft", "energy_above_hull_meV_per_atom": 211, "magnetic_order": "none"}, "notes_on_the_results": {"notes": ["Without the coupling, neither edge is a threefold level that lies clear of the other bands, so no split-off energy is given.", "The remaining notes are on the crystal's structure and ground state.", "The crystal's relaxation moved far from the starting structure."]}, "run_times": {"this_property": ["r²SCAN single point, 2 runs (54 atoms): 10 s (18 k-points) and 52 s (72 k-points) on 16 vCPUs (AMD EPYC).", "r²SCAN single point with band energies, 3 runs (54 atoms, 18 k-points): from 14 s (bands at 15 k-points) to 35 s (bands at 84 k-points) on 16 vCPUs (AMD EPYC), summing to 65 s.", "r²SCAN+SOC single point with band energies (54 atoms, 18 k-points, with a search for the band edges over many further k-points): 42 s on 16 vCPUs (AMD EPYC).", "Together these used 45 vCPU-minutes."]}}